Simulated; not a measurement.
{"formula": "Li3LuI6", "space_group": "C2", "property": "electric field gradients and quadrupole couplings", "method": {"name": "r²SCAN+rVV10", "program": "dft", "known_error": "In our tests on 74 crystals, 83 quadrupole couplings of various elements lay typically 10% from the measured ones, and within 25% four times in five, though small ones can be far off."}, "notes": ["The gradients are for atoms at rest. Vzz is the tensor's principal value of largest size. A coupling is the size of eQVzz/h, for the isotope's tabulated quadrupole moment Q (Stone, IAEA, INDC(NDS)-0833, 2021). A site's number counts its element's sites in the structure's order.", "Spin–orbit coupling is left out, which can move the gradients at and beside Lu and I. In our tests it moved some heavy elements' by next to nothing, and Bi's in Bi₂Se₃ by over half.", "The remaining notes are on the crystal's structure and ground state.", "The gap of a halide in r²SCAN+rVV10 is typically 25 to 35% too narrow, by our tests.", "With spin–orbit coupling a gap in r²SCAN+rVV10 is usually too narrow, so it needn't be nearer the real one than the gap without."], "values": {"sites": {"Li1": {"Vzz_1e21_V_per_m2": 0.048, "asymmetry": 0.06, "isotope": "7Li", "quadrupole_coupling_size_MHz": 0.046, "highest_NQR_line_MHz": 0.023}, "Li2": {"Vzz_1e21_V_per_m2": -0.02, "asymmetry": 0.52, "isotope": "7Li", "quadrupole_coupling_size_MHz": 0.02, "highest_NQR_line_MHz": 0.01}, "Li3": {"Vzz_1e21_V_per_m2": -0.029, "asymmetry": 0.29, "isotope": "7Li", "quadrupole_coupling_size_MHz": 0.028, "highest_NQR_line_MHz": 0.014}, "Lu": {"Vzz_1e21_V_per_m2": -1.83, "asymmetry": 0.03, "isotope": "175Lu", "quadrupole_coupling_size_MHz": 154, "highest_NQR_line_MHz": 33.1}, "I1": {"Vzz_1e21_V_per_m2": -9.71, "asymmetry": 0.73, "Vzz_axis": "towards a neighbouring Li", "isotope": "127I", "quadrupole_coupling_size_MHz": 162, "highest_NQR_line_MHz": 44.7}, "I2": {"Vzz_1e21_V_per_m2": -8.9, "asymmetry": 0.75, "Vzz_axis": "towards a neighbouring Li", "isotope": "127I", "quadrupole_coupling_size_MHz": 148, "highest_NQR_line_MHz": 40.8}, "I3": {"Vzz_1e21_V_per_m2": 16.3, "asymmetry": 0.06, "Vzz_axis": "along its bonds to Li and Lu", "isotope": "127I", "quadrupole_coupling_size_MHz": 272, "highest_NQR_line_MHz": 81.5}}}, "structure": {"cell": {"a": 7.339, "b": 12.68, "c": 7.351, "beta": 109.27}, "sites": [["Li", "2a", 0, 0, 0], ["Li", "2a", 0, 0.3426, 0], ["Li", "2b", 0, 0.5139, 0.5], ["Lu", "2a", 0, 0.67, 0], ["I", "4c", 0.2426, 0.504, 0.2522], ["I", "4c", 0.2482, 0.167, 0.2435], ["I", "4c", 0.2482, 0.8363, 0.2433]], "relaxed_in": "r²SCAN+rVV10", "starting_structure": "a calculated one, made by putting other elements into a structure from the Materials Project or the Crystallography Open Database and relaxing it with the learned potential PET-OMat"}, "ground_state": {"method": "r²SCAN+rVV10", "program": "dft", "energy_above_hull_meV_per_atom": 2, "magnetic_order": "none"}, "notes_on_the_results": {"notes": ["By Löwdin's projections, I1's p orbital along the axis of Vzz holds 1.87 electrons, and the two across it 1.81 each on average; I2's p orbital along the axis of Vzz holds 1.87 electrons, and the two across it 1.81 each on average; I3's p orbital along the axis of Vzz holds 1.76 electrons, and the two across it 1.87 each on average. These counts move charge from anions to cations, so they compare only between sites with like neighbours, and to about 0.03 electron. In our tests an imbalance of under 0.2 electron followed the gradient poorly."]}, "run_times": {"this_property": ["r²SCAN+rVV10 single point with electric field gradients (10 atoms, 5×5×5 k-mesh): 17 s on 16 vCPUs (Intel Xeon).", "r²SCAN+rVV10 single point (10 atoms, 5×5×5 k-mesh): 21 s on 16 vCPUs (Intel Xeon).", "Together these used 10 vCPU-minutes."]}}